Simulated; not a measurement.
{"material": "amorphous SiO₂/largely crystalline HfO₂ with an oxide layer of 50% Nb and 50% Sn", "family": "dipole layers between amorphous silica and largely crystalline hafnia", "design": {"dopant": "Sn", "codopant": "Nb", "share": 50}, "added_cations_1e14_per_cm2": {"Nb": 3.63, "Sn": 3.63}, "method": "Learned potentials made this structure. NEP89 quenched the two films, and PET-MAD relaxed them, and then, with every mass set to 25 u, melted the middle of the stack at 5000 K, held it at 3200 K for 4.5 ps, cooled it to 1400 K in 9 ps and then to 100 K, and relaxed it. r²SCAN at 500 eV (PAW, Γ point, dipole correction) then relaxed it for up to 12 steps, towards 0.12 eV/Å. Atoms tagged 0 stayed where the potentials put them, and those tagged 2 moved as one body. The undoped stacks' and crystalline oxides' values were calculated beforehand in the DFT code, with the same PAW files. A threshold shift is the vacuum step of a blank, which is the same stack with a layer of HfO₂, less this stack's.", "check_against_measurements": "This method missed its check: for six elements, differences between mean shifts were 0.32 V off, where 0.25 was allowed and predicting no change gives 0.44. That supports a large change's direction, and not its size. The other quantities are unchecked. No measured shift was compared for Nb. No measured shift was compared for Sn.", "limits": "There is no silicon channel, gate metal or fixed charge, and the layer was put at the interface by hand. The potentials have no explicit long-range electrostatics. PET-MAD's energies favour large dipoles more than r²SCAN's do, so it probably exaggerates differences between layers. The slab's free faces can set its gap. The melt's height is fixed by an assumed volume for each oxide, which the added thickness mostly repeats.", "note": "This is one small glass. Its step scatters from glass to glass by 0.6 to 1.2 V, depending on the layer, so only the mean of many is a prediction. A state's shares are as the DFT code divides it among the atoms, and another division would give other shares.", "zero_of_the_shifts": "The blank only adds HfO₂ to HfO₂, which should shift nothing, yet its vacuum step lies 0.26 ± 0.05 V from that of the stack with no layer, for an unknown cause. So the zero of these shifts is unsure by about that much, and those from the blank were mostly more negative than the measured ones. This layer's mean shift is negative from the blank and positive from the stack with no layer, so the calculation doesn't show which way it moves a threshold.", "threshold_shift_of_all_cells_V": {"mean": -0.095, "standard_error": 0.073, "cells": 119, "mean_from_the_stack_with_no_layer": 0.182}, "r2SCAN": {"vacuum_step_hafnia_less_silica_eV": -1.667, "slab_gap_eV": 3.408, "highest_filled_state_shares": {"Si": 0.02, "O": 0.96, "Hf": 0.01, "Nb": 0.0, "Sn": 0.01}, "lowest_empty_state_shares": {"Si": 0.02, "O": 0.5, "Hf": 0.05, "Nb": 0.16, "Sn": 0.28}, "threshold_shift_V": -0.415, "largest_force_left_eV_per_angstrom": 0.101, "dopants": {"Nb": {"effective_coordination_number": 4.76, "oxygen_bond_angstrom": 1.939, "share_of_its_oxygens_on_Si": 0.25, "share_of_its_oxygens_on_Hf": 0.7}, "Sn": {"effective_coordination_number": 4.95, "oxygen_bond_angstrom": 2.035, "share_of_its_oxygens_on_Si": 0.58, "share_of_its_oxygens_on_Hf": 0.53}}, "Si_O_Si_bridges": 38, "oxygens_on_one_Si": 20, "O_O_bonds": 0}, "structure_from_the_learned_potentials": {"cell_angstrom": [10.5, 10.5, 30.0], "elements": "Si Si Si O O Si O Si O O O O O Si O Si O Si O O O Si O O Si O O O O O Si Si Si O Si Si O Si O O O O Si O Si O O O O O Si Si O O O Si Si O O O Si O O Si O O O O O O O O Hf O O O Hf O O O O O O O O O O O Hf Hf O O O O Hf O Hf Hf Hf Hf Hf O O O O Hf O Hf O Hf Hf O O O O Hf O O Hf O Hf Hf Hf O O Hf Hf O Hf Hf O O O O Hf O O O O O O O O O Nb Nb O Sn Sn O O Nb O Sn O O O O Nb O O O O O O O Sn O O O", "tags": "10000010011110101010001000001111110011000001101000111111111011110110100012221221221222211111122111212121121212221121112221122111221221211122122111111111111111111111111111", "positions_angstrom": [[1.731, 3.007, 17.175], [4.351, 6.326, 9.055], [2.448, 8.462, 8.206], [2.838, 4.144, 6.366], [7.627, 9.33, 5.508], [5.653, 1.527, 7.955], [5.08, 0.85, 9.277], [7.677, 0.293, 6.203], [6.146, 0.677, 6.636], [0.911, 4.423, 12.964], [7.624, 4.523, 19.799], [4.012, 6.371, 10.701], [4.904, 7.927, 12.899], [7.079, 5.138, 6.308], [7.375, 9.564, 10.917], [1.261, 4.443, 6.616], [1.469, 3.52, 10.617], [0.442, 7.311, 6.557], [5.159, 1.303, 12.364], [1.574, 8.473, 6.823], [0.241, 3.421, 5.815], [9.214, 2.897, 6.131], [7.833, 4.924, 12.349], [8.537, 1.519, 5.472], [8.112, 7.9, 6.138], [5.745, 7.101, 8.897], [7.882, 7.853, 7.759], [10.353, 6.924, 8.008], [9.537, 4.46, 10.363], [3.007, 0.666, 10.93], [0.191, 7.557, 9.485], [8.922, 9.927, 10.671], [7.803, 4.586, 13.925], [0.814, 6.178, 10.211], [7.291, 6.694, 8.748], [4.309, 4.074, 7.044], [6.203, 10.139, 14.013], [9.908, 10.017, 15.756], [3.362, 9.729, 8.554], [4.557, 2.524, 7.357], [8.149, 4.062, 5.747], [8.451, 0.153, 7.62], [8.473, 1.536, 8.489], [9.572, 8.596, 9.997], [3.953, 10.382, 9.875], [7.405, 5.312, 7.9], [1.46, 8.516, 9.451], [3.285, 7.091, 8.12], [7.002, 2.208, 8.559], [9.685, 7.836, 5.704], [3.667, 7.076, 12.179], [8.792, 5.62, 11.276], [7.951, 6.49, 10.194], [2.191, 7.812, 12.047], [0.071, 2.047, 12.407], [9.504, 1.008, 12.978], [3.51, 1.045, 12.455], [9.034, 0.884, 9.888], [9.561, 4.719, 16.883], [4.376, 4.826, 8.479], [1.294, 3.081, 12.199], [3.147, 5.992, 13.38], [2.644, 2.374, 12.791], [0.566, 4.577, 9.785], [0.984, 4.418, 8.235], [4.622, 9.171, 10.674], [3.511, 10.333, 13.526], [9.368, 2.627, 7.729], [9.642, 10.155, 12.108], [7.318, 6.586, 5.574], [1.026, 5.926, 5.978], [5.529, 4.662, 6.119], [1.371, 9.806, 20.36], [3.802, 6.362, 22.706], [6.289, 1.115, 24.465], [3.802, 9.861, 22.707], [6.393, 2.947, 20.294], [6.332, 6.362, 22.508], [1.085, 6.358, 22.529], [8.388, 7.083, 17.53], [6.288, 4.613, 24.462], [3.49, 1.108, 24.526], [7.583, 1.266, 20.218], [8.729, 8.11, 24.528], [1.044, 4.608, 24.485], [6.289, 8.118, 24.458], [9.059, 2.855, 22.714], [8.932, 2.604, 18.256], [6.34, 9.916, 20.354], [3.958, 0.999, 19.033], [2.437, 8.077, 20.458], [10.383, 4.381, 20.803], [6.456, 4.19, 16.877], [6.331, 9.869, 22.504], [2.341, 6.359, 24.108], [5.721, 6.545, 18.472], [1.438, 6.439, 20.489], [9.197, 2.574, 16.17], [10.176, 1.106, 23.008], [6.352, 6.313, 16.665], [7.582, 9.86, 24.093], [2.497, 1.284, 20.46], [1.086, 9.86, 22.528], [7.393, 1.676, 15.558], [2.537, 4.769, 20.487], [2.341, 2.857, 24.108], [9.27, 0.437, 16.967], [10.174, 4.606, 23.011], [5.782, 7.981, 15.745], [7.582, 6.359, 24.095], [2.341, 9.859, 24.109], [9.058, 9.858, 22.712], [8.046, 7.152, 20.336], [3.049, 2.138, 17.568], [6.334, 2.858, 22.505], [1.562, 3.091, 20.534], [5.449, 8.117, 20.878], [5.261, 10.077, 18.786], [7.582, 2.856, 24.094], [3.489, 8.109, 24.525], [4.92, 4.611, 22.989], [2.421, 9.01, 16.967], [6.227, 6.284, 20.333], [1.086, 2.853, 22.526], [3.804, 2.86, 22.709], [2.69, 6.116, 15.57], [9.158, 0.709, 19.058], [2.139, 7.066, 17.252], [4.919, 8.113, 22.987], [4.922, 1.111, 22.988], [9.29, 8.561, 15.438], [1.045, 8.11, 24.485], [8.728, 4.606, 24.526], [0.67, 2.377, 16.184], [10.175, 8.109, 23.01], [5.264, 4.575, 20.902], [10.41, 1.008, 20.649], [8.992, 3.677, 14.498], [1.046, 1.111, 24.485], [8.732, 1.106, 24.527], [3.116, 8.061, 15.143], [9.059, 6.358, 22.716], [3.488, 4.61, 24.523], [2.525, 10.049, 18.677], [6.444, 1.838, 14.042], [4.634, 9.203, 14.885], [7.946, 1.539, 12.89], [5.855, 9.63, 12.1], [9.475, 4.472, 18.921], [10.474, 6.322, 19.014], [0.701, 6.396, 14.83], [9.225, 7.913, 19.195], [0.973, 9.818, 16.04], [1.045, 6.363, 12.772], [10.411, 8.111, 20.903], [2.567, 4.24, 16.51], [10.484, 9.466, 18.847], [9.742, 0.658, 14.556], [4.719, 3.543, 16.766], [9.682, 6.643, 12.18], [6.417, 3.73, 13.947], [7.784, 5.931, 14.93], [4.585, 5.474, 16.014], [8.002, 9.484, 19.235], [5.204, 2.715, 18.641], [4.832, 2.363, 15.429], [9.496, 6.582, 15.873], [5.125, 1.155, 20.845], [4.056, 10.122, 16.351], [0.962, 3.379, 18.591]]}, "structure_after_r2SCAN": {"cell_angstrom": [10.5, 10.5, 30.0], "elements": "Si Si Si O O Si O Si O O O O O Si O Si O Si O O O Si O O Si O O O O O Si Si Si O Si Si O Si O O O O Si O Si O O O O O Si Si O O O Si Si O O O Si O O Si O O O O O O O O Hf O O O Hf O O O O O O O O O O O Hf Hf O O O O Hf O Hf Hf Hf Hf Hf O O O O Hf O Hf O Hf Hf O O O O Hf O O Hf O Hf Hf Hf O O Hf Hf O Hf Hf O O O O Hf O O O O O O O O O Nb Nb O Sn Sn O O Nb O Sn O O O O Nb O O O O O O O Sn O O O", "tags": "10000010011110101010001000001111110011000001101000111111111011110110100012221221221222211111122111212121121212221121112221122111221221211122122111111111111111111111111111", "positions_angstrom": [[1.73, 2.867, 17.021], [4.351, 6.326, 9.055], [2.448, 8.462, 8.206], [2.838, 4.144, 6.366], [7.627, 9.33, 5.508], [5.653, 1.527, 7.955], [5.088, 0.844, 9.276], [7.677, 0.293, 6.203], [6.146, 0.677, 6.636], [0.942, 4.363, 12.973], [7.606, 4.338, 19.648], [4.007, 6.34, 10.682], [4.935, 7.863, 12.853], [7.079, 5.138, 6.308], [7.371, 9.508, 10.881], [1.261, 4.443, 6.616], [1.476, 3.497, 10.615], [0.442, 7.311, 6.557], [5.157, 1.24, 12.314], [1.574, 8.473, 6.823], [0.241, 3.421, 5.815], [9.214, 2.897, 6.131], [7.785, 4.843, 12.245], [8.537, 1.519, 5.472], [8.112, 7.9, 6.138], [5.745, 7.101, 8.897], [7.882, 7.853, 7.759], [10.353, 6.924, 8.008], [9.538, 4.428, 10.311], [2.996, 0.64, 10.912], [0.2, 7.538, 9.479], [8.912, 9.891, 10.63], [7.777, 4.494, 13.816], [0.814, 6.156, 10.226], [7.291, 6.694, 8.748], [4.309, 4.074, 7.044], [6.238, 10.064, 13.957], [9.881, 9.895, 15.634], [3.362, 9.729, 8.554], [4.557, 2.524, 7.357], [8.149, 4.062, 5.747], [8.451, 0.153, 7.62], [8.473, 1.536, 8.489], [9.569, 8.566, 9.966], [3.958, 10.377, 9.864], [7.405, 5.312, 7.9], [1.472, 8.49, 9.461], [3.285, 7.091, 8.12], [7.002, 2.208, 8.559], [9.685, 7.836, 5.704], [3.681, 7.021, 12.161], [8.779, 5.568, 11.232], [7.964, 6.487, 10.181], [2.21, 7.771, 12.059], [0.086, 1.994, 12.367], [9.498, 0.956, 12.897], [3.508, 0.982, 12.439], [9.026, 0.864, 9.881], [9.52, 4.574, 16.746], [4.376, 4.826, 8.479], [1.312, 3.026, 12.19], [3.174, 5.894, 13.306], [2.653, 2.315, 12.79], [0.576, 4.551, 9.779], [0.984, 4.418, 8.235], [4.616, 9.147, 10.641], [3.54, 10.248, 13.477], [9.368, 2.627, 7.729], [9.658, 10.094, 12.053], [7.318, 6.586, 5.574], [1.026, 5.926, 5.978], [5.529, 4.662, 6.119], [1.389, 9.61, 20.203], [3.793, 6.149, 22.544], [6.28, 0.903, 24.303], [3.793, 9.649, 22.545], [6.375, 2.751, 20.138], [6.322, 6.15, 22.346], [1.075, 6.145, 22.367], [8.38, 6.93, 17.41], [6.279, 4.401, 24.3], [3.481, 0.895, 24.363], [7.574, 1.084, 20.071], [8.72, 7.897, 24.366], [1.035, 4.396, 24.323], [6.28, 7.906, 24.296], [9.05, 2.642, 22.551], [8.942, 2.446, 18.134], [6.332, 9.72, 20.19], [3.97, 0.794, 18.834], [2.429, 7.872, 20.343], [10.367, 4.193, 20.651], [6.454, 4.049, 16.738], [6.322, 9.656, 22.342], [2.332, 6.146, 23.946], [5.685, 6.352, 18.34], [1.439, 6.228, 20.332], [9.188, 2.456, 16.04], [10.167, 0.894, 22.846], [6.351, 6.171, 16.545], [7.573, 9.647, 23.931], [2.496, 1.091, 20.266], [1.077, 9.647, 22.365], [7.371, 1.582, 15.474], [2.518, 4.549, 20.353], [2.332, 2.645, 23.946], [9.26, 0.3, 16.853], [10.164, 4.394, 22.849], [5.828, 7.896, 15.692], [7.573, 6.147, 23.933], [2.332, 9.646, 23.947], [9.049, 9.645, 22.549], [8.04, 6.959, 20.192], [3.029, 1.981, 17.421], [6.324, 2.645, 22.343], [1.545, 2.87, 20.373], [5.443, 7.918, 20.72], [5.306, 9.897, 18.6], [7.572, 2.644, 23.932], [3.48, 7.896, 24.362], [4.911, 4.399, 22.827], [2.392, 8.867, 16.792], [6.22, 6.083, 20.185], [1.077, 2.641, 22.364], [3.795, 2.648, 22.547], [2.701, 5.977, 15.452], [9.152, 0.543, 18.928], [2.103, 6.931, 17.115], [4.91, 7.9, 22.825], [4.912, 0.899, 22.826], [9.256, 8.44, 15.333], [1.036, 7.898, 24.323], [8.719, 4.394, 24.364], [0.667, 2.274, 16.01], [10.166, 7.897, 22.848], [5.25, 4.371, 20.741], [10.419, 0.833, 20.51], [8.964, 3.572, 14.368], [1.036, 0.898, 24.323], [8.722, 0.893, 24.365], [3.19, 7.927, 15.054], [9.05, 6.146, 22.554], [3.479, 4.398, 24.361], [2.558, 9.814, 18.542], [6.449, 1.772, 13.941], [4.689, 9.119, 14.842], [7.947, 1.485, 12.779], [5.85, 9.576, 12.055], [9.462, 4.311, 18.778], [10.476, 6.136, 18.851], [0.703, 6.339, 14.736], [9.223, 7.736, 19.071], [0.958, 9.704, 15.866], [1.049, 6.297, 12.687], [10.406, 7.903, 20.746], [2.584, 4.11, 16.392], [10.488, 9.29, 18.704], [9.699, 0.572, 14.468], [4.71, 3.409, 16.641], [9.66, 6.55, 12.183], [6.38, 3.663, 13.85], [7.777, 5.84, 14.807], [4.593, 5.361, 15.885], [8.019, 9.308, 19.118], [5.214, 2.521, 18.476], [4.82, 2.245, 15.295], [9.486, 6.457, 15.753], [5.104, 0.943, 20.671], [4.041, 10.039, 16.277], [0.959, 3.23, 18.434]]}, "run_times": ["melt and quench of 2 cells with the learned potential PET-MAD, 64 runs (170 atoms): 2,131 to 8,545 s each on 4 vCPUs (AMD EPYC, Intel Xeon).", "r²SCAN relaxation, 128 runs (170 atoms): 104 to 881 s each on 16 vCPUs (AMD EPYC, Intel Xeon).", "HSE06 single point, 3 runs (170 atoms): 659 to 1,040 s each on 16 vCPUs (AMD EPYC, Intel Xeon)."]}